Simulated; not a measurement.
{"step": "Mo(NH)F6* → Mo(NH)F5* + F*", "face": "β-Mo₂N(001)", "about": "Part of a network of reactions for the thermal atomic layer deposition of Mo2N on itself. The slab was cut from the crystal at rev-vdW-DF2's lattice (a = 4.244, c = 7.987 Å), and is 10.3 Å thick, with its lowest 67% of atoms held and Mo and N outermost. In rev-vdW-DF2 it had the lowest surface energy of 12 endings with the film's own formula, of 8 low-index faces that aren't polar, each in its smallest cell. In rev-vdW-DF2's tests of this slab with Cl, CO and an adatom, a finer k-mesh than the energies' moved an energy of adsorption by up to 0.03 eV (1.3%), a wider cell (where the site was the same) by 0.01 eV (0.4%), and more held layers by 0.01 eV (0.6%), where the percentages are of those energies' mean size. In rev-vdW-DF2 3.5% of the bulk crystal's phonon modes are imaginary, down to 125i cm⁻¹, so it may distort, though this slab didn't. By that functional's static energies this ending would take up more N wherever the film is stable, so a lone fragment here binds to a face that would probably be partly covered. Vibrations are taken on a rigid slab, so by the reduced mass the stretch of a bond to one of its N, other than H's, can be a quarter or more too low. The film is taken to be this form of the crystal, though it may grow in another, or be amorphous.", "method": "Plane-wave PAW DFT in our DFT code. rev-vdW-DF2 made the structures and vibrations, from starts that learned potentials proposed, and r²SCAN+rVV10, optB88-vdW and RPBE are single points on those structures. optB88-vdW is close kin to rev-vdW-DF2, so their agreement shows little, and RPBE has no dispersion, so it binds large fragments too weakly. A star marks what is adsorbed. Each fragment is alone in its cell on a clean face, where a film that grows is crowded and rough. Energies are electronic, with no zero-point energy unless they say so. The slab is Mo72N36, with its lowest 72 atoms held, in a cell of 1.08 nm² by 27.5 Å, with a dipole correction. Its k-mesh is 2×2 shifted for structures and 3×3 shifted for energies, which are extrapolated from a Gaussian smearing of 0.2 eV. Each energy had a search for lower electronic states. rev-vdW-DF2's also tested for a magnet, and the other methods have spin only where it found one. Wavenumbers are with the slab held still, so by the reduced mass the stretch of a bond to one of its atoms is too low, by up to about half where that atom is much the lighter. Reactants and products are each at their lowest found, and apart, from runs that aren't among those timed here. Atoms count as bonded within 1.22 times the sum of their covalent radii plus 0.1 Å, and hollows of different stacking aren't told apart.", "search": "The learned potential PET-MAD began 18 scans and 40 guesses with the bonds half made, and refined the lowest, which it also tried at 24 other places. Another learned potential climbed from 32 copies of the lowest tops. DFT tried 3 of the lowest paths, and a lower one may exist. Moves between sites and conformers are taken to be faster than the step. One calculator jumped between all these structures, which is the likely cause of any warning on its trajectory's energy.", "known_errors": ["Against 15 barriers of small molecules on Ru, Rh, Ir and NiAl, derived from measurements (three are those of functionals that match molecular beams, one of them RPBE), the mean absolute error was 0.41 eV (46% of the mean size) in rev-vdW-DF2, 0.50 (55%) in r²SCAN+rVV10, 0.35 (39%) in optB88-vdW and 0.16 (18%) in RPBE. On average rev-vdW-DF2 put the 7 from the gas 0.56 eV (77%) too low, the 5 splittings on the surface 0.29 eV (31%) too low and the 3 recombinations 0.28 eV (22%) too high. In rev-vdW-DF2, 29 differences between them of over 0.2 eV (0.87 on average) were 58% off, and 86% had the right sign. So rev-vdW-DF2 missed our pass mark (0.2 eV and 25%, with differences under 50% off and 85% right in sign). RPBE met it. Trends between faces are barely tested. No measured case had a halogen, a precursor or a large ligand, or was on Mo or a silicide.", "In all 26 whole reactions that were checked against tabulated enthalpies (of metal halides, carbonyls and RuO₄), all four methods put the way from the gaseous precursor to the film too far uphill, by a mean 1.6 to 1.9 eV a molecule (47% to 57% of the mean size). Their spread doesn't show this error, and how it's shared among the steps is unknown.", "A random 162 steps were searched again on PET-MAD alone, about three times as hard and from another seed. In rev-vdW-DF2 its top was over 0.1 eV lower (about 14% of a typical barrier) in 24, and that much higher in 11. Only 10 of the lower ones were converged saddles that lead to the products, and those were at most 0.5 eV lower.", "As a test of the program alone, VASP made r²SCAN+rVV10 single points on the same structures for 1099 steps of smaller fragments without spin. Its barriers differed from our DFT code's by a mean 0.004 eV (0.6% of their mean size), and by at most 0.03."], "outcome": "The top is a saddle that was converged on DFT's forces, with a negative curvature along its mode. DFT relaxations from its two sides gave the structures before and after it. Those could stop at 0.05 eV/Å, so either may be a shelf and no true minimum.", "top_above_the_reactants_eV": {"rev-vdW-DF2": 0.13, "r²SCAN+rVV10": 0.17, "optB88-vdW": 0.14, "RPBE": 0.06, "range": "0.11 eV, 88% of their mean size (0.04 eV without RPBE)"}, "reaction_energy_eV": {"rev-vdW-DF2": -1.37, "r²SCAN+rVV10": -1.39, "optB88-vdW": -1.34, "RPBE": -1.31, "range": "0.08 eV, 6% of their mean size (0.05 eV without RPBE)", "signs": "agree"}, "rates": {"about": "By transition-state theory, at kT/h over the highest in free energy of the top and the two sides, with no tunnelling, diffusion or count of equivalent paths. Where two fragments meet, a constant is per site, and is to be multiplied by both coverages. The adsorbate's atoms vibrate harmonically on a rigid slab, with imaginary modes and those under 50 cm⁻¹ raised to that, which understates the entropy of what is loosely bound.", "°C": [200, 300, 400], "forward": {"rev-vdW-DF2_zero_point_change_to_the_top_eV": -0.01, "rev-vdW-DF2_prefactor_over_the_top_at_300_°C_per_s": "5.1e+12", "log10_rate_constant_per_s": {"rev-vdW-DF2": [11.4, 11.7, 11.8], "r²SCAN+rVV10": [11.0, 11.3, 11.5], "optB88-vdW": [11.3, 11.6, 11.8], "RPBE": [12.1, 12.2, 12.3], "range": [1.1, 0.9, 0.8], "range_without_RPBE": [0.4, 0.4, 0.3]}}, "backward": {"rev-vdW-DF2_zero_point_change_to_the_top_eV": 0.0, "rev-vdW-DF2_prefactor_over_the_top_at_300_°C_per_s": "2.0e+12", "log10_rate_constant_per_s": {"rev-vdW-DF2": [-3.6, -0.9, 1.1], "r²SCAN+rVV10": [-4.3, -1.4, 0.6], "optB88-vdW": [-3.4, -0.7, 1.3], "RPBE": [-2.3, 0.2, 2.0], "range": [2.0, 1.6, 1.4], "range_without_RPBE": [0.9, 0.7, 0.7]}}}, "in_rev-vdW-DF2": {"apart": {"Mo(NH)F6*": "F to 1 Mo (×3); N to 1 Mo", "Mo(NH)F5*": "Mo to 2 Mo; F to 1 Mo (×3); N to 1 Mo", "F*": "F to 1 Mo"}, "along_the_path": {"before": {"eV_against_the_top_on_the_structures_mesh": -0.05, "parting_Mo1–F5_Å": 2.25, "bonded": "F to 1 Mo (×3); N to 1 Mo"}, "top": {"eV_against_the_top_on_the_structures_mesh": 0.0, "parting_Mo1–F5_Å": 2.69, "bonded": "F to 1 Mo (×3); N to 1 Mo"}, "after": {"eV_against_the_top_on_the_structures_mesh": -0.44, "parting_Mo1–F5_Å": 3.5, "bonded": "F to 1 Mo (×3); N to 1 Mo"}}, "at_the_top": {"bonds_to_the_slab_Å": {"F3–Mo(s)": [2.08], "F5–Mo(s)": [1.95], "F7–Mo(s)": [2.05], "N8–Mo(s)": [2.04]}, "own_bonds_Å": {"Mo1–F2": 1.87, "Mo1–F3": 2.14, "Mo1–F4": 1.89, "Mo1–F6": 1.85, "Mo1–F7": 2.13, "Mo1–N8": 1.93, "N8–H9": 1.03}, "bader_charge_e": -1.85, "bader_charges_e": {"Mo1": 2.6, "F2": -0.56, "F3": -0.69, "F4": -0.57, "F5": -0.67, "F6": -0.54, "F7": -0.68, "N8": -1.11, "H9": 0.38}, "work_function_eV": {"clean": 4.15, "with_it": 5.83}, "d_band_centre_of_the_bonded_atoms_when_clean_eV": -0.3, "moment_of_the_cell_μB": 0.88, "largest_move_of_a_slab_atom_Å": 0.11, "wavenumbers_cm-1": "60i 48 66 81 141 141 156 165 182 213 220 247 265 285 301 330 412 422 439 474 571 607 626 650 667 1024 3286", "structure_Å": "Mo1 0.00 0.00 2.96; F2 0.26 1.59 3.91; F3 1.10 1.32 1.68; F4 -1.53 -0.07 4.06; F5 -1.55 1.85 1.76; F6 0.71 -1.28 4.10; F7 1.40 -1.12 1.81; N8 -1.23 -0.83 1.72; H9 -2.17 -0.65 2.10; Mo(s) 1.47 1.73 -0.32; Mo(s) -1.55 1.81 -0.19; Mo(s) 1.53 -1.25 -0.23; Mo(s) -1.45 -1.21 -0.27"}}, "doubts": ["Some of these results are doubtful; see the notes after them."], "notes_on_the_results": {"doubts": ["Mo(NH)F6* has a moment in r²SCAN+rVV10 that differs from rev-vdW-DF2's by over 2 μB, so that energy may include the slab's own magnetism.", "Mo(NH)F5* has a moment in r²SCAN+rVV10 that differs from rev-vdW-DF2's by over 2 μB, so that energy may include the slab's own magnetism.", "The top has a moment in r²SCAN+rVV10 that differs from rev-vdW-DF2's by over 2 μB, so that energy may include the slab's own magnetism."]}, "run_times": ["a search for a fragment's poses with the learned potential PET-MAD (117 atoms): 1,804 s on 16 vCPUs (Intel Xeon).", "a search for a step's saddles with the learned potential PET-MAD (117 atoms): 1,110 s on 16 vCPUs (Intel Xeon).", "rev-vdW-DF2 search for a saddle and its ends in our DFT code, with the learned potential PET-MAD choosing the steps (117 atoms): 9,836 s on 16 vCPUs (Intel Xeon).", "rev-vdW-DF2 relaxation of a slab in our DFT code (108 atoms): 56 s on 16 vCPUs (AMD EPYC).", "rev-vdW-DF2 single point on a slab in our DFT code, with a search for lower electronic states, 2 runs (108 atoms): 31 to 1,487 s each on 16 vCPUs (AMD EPYC, Intel Xeon).", "r²SCAN+rVV10 single point on a slab in our DFT code, with a search for lower electronic states (108 atoms): 227 s on 16 vCPUs (AMD EPYC).", "optB88-vdW single point on a slab in our DFT code, with a search for lower electronic states (108 atoms): 95 s on 16 vCPUs (Intel Xeon).", "RPBE single point on a slab in our DFT code, with a search for lower electronic states (108 atoms): 122 s on 16 vCPUs (Intel Xeon).", "searches for saddles and their ends with a learned potential, and not DFT (117 atoms): 39 s on one shared H100.", "rev-vdW-DF2 single point on a slab in our DFT code, with a search for lower electronic states (117 atoms): 707 s on 32 vCPUs (Intel Xeon).", "r²SCAN+rVV10 single point on a slab in our DFT code, with a search for lower electronic states (117 atoms): 1,226 s on 32 vCPUs (AMD EPYC).", "optB88-vdW single point on a slab in our DFT code, with a search for lower electronic states (117 atoms): 1,226 s on 32 vCPUs (Intel Xeon).", "RPBE single point on a slab in our DFT code, with a search for lower electronic states (117 atoms): 300 s on 32 vCPUs (AMD EPYC).", "rev-vdW-DF2 force constants of an adsorbate by finite differences in our DFT code, 2 runs (117 atoms): 846 to 3,120 s each on 16 vCPUs (AMD EPYC, Intel Xeon)."]}